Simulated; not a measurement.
{"formula": "Ca2ZnSnF8", "space_group": "P2/m", "property": "band gap", "method": {"name": "HSE06, without phonons or spin–orbit coupling, but for the values that name the coupling", "program": "dft"}, "notes": ["The change that spin–orbit coupling makes to the gap is from HSE06 made self-consistent with it.", "Coordinates of k are in the reciprocal axes of the conventional cell."], "values": {"band_gap_eV": 4.47, "gap_type": "indirect", "valence_top_at": "zone-boundary point k = (0.5, 0.5, −0.5)", "conduction_bottom_at": "zone-boundary point k = (0, 0, 0.5)", "least_direct_gap_eV": 5.21, "least_direct_gap_at": "zone-boundary point k = (0, 0, 0.5)", "band_gap_with_spin_orbit_eV": 4.44, "least_direct_gap_with_spin_orbit_eV": 5.18}, "structure": {"cell": {"a": 3.99, "b": 7.558, "c": 5.386, "beta": 95.33}, "sites": [["Ca", "2i", 0, 0.2359, 0], ["Zn", "1g", 0.5, 0, 0.5], ["Sn", "1h", 0.5, 0.5, 0.5], ["F", "2m", 0.0674, 0, 0.2678], ["F", "2n", 0.0079, 0.5, 0.7663], ["F", "4o", 0.4597, 0.2233, 0.7468]], "relaxed_in": "r²SCAN", "starting_structure": "a calculated one from the Alexandria database"}, "ground_state": {"method": "r²SCAN", "program": "dft", "energy_above_hull_meV_per_atom": 101, "band_gap_eV": 3.62, "band_gap_with_spin_orbit_eV": 3.59, "magnetic_order": "none"}, "notes_on_the_results": {"on_the_method": {"known_error": "In our tests on ten ionic halides to which it gave 4 to 6 eV, HSE06 was 1.1 to 2.6 eV narrower than the measured band gap."}}, "run_times": {"this_property": ["HSE06 single point with band energies, 2 runs (12 atoms): 11 s (24 k-points, bands at 3 k-points) and 14 s (45 k-points, bands at 7 k-points) on 16 vCPUs (AMD EPYC).", "HSE06+SOC single point with band energies (12 atoms, 24 k-points, bands at 3 k-points): 59 s on 16 vCPUs (AMD EPYC).", "Together these used 22 vCPU-minutes."]}}